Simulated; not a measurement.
{"material": "amorphous SiO₂/largely crystalline HfO₂ with an oxide layer of B, at 10.9×10¹⁴ cations/cm²", "family": "thinner and thicker dipole layers between amorphous silica and largely crystalline hafnia", "design": {"dopant": "B", "codopant": null, "share": 50, "cations": 12}, "added_cations_1e14_per_cm2": {"B": 10.88}, "method": "Learned potentials made this structure. NEP89 quenched the two films, and PET-MAD relaxed them, and then, with every mass set to 25 u, melted the middle of the stack at 5000 K, held it at 3200 K for 4.5 ps, cooled it to 1400 K in 9 ps and then to 100 K, and relaxed it. r²SCAN at 500 eV (PAW, Γ point, dipole correction) then relaxed it for up to 12 steps, towards 0.12 eV/Å. Atoms tagged 0 stayed where the potentials put them, and those tagged 2 moved as one body. The undoped stacks' and crystalline oxides' values were calculated beforehand in the DFT code, with the same PAW files. A threshold shift is the vacuum step of a blank, which is the same stack with a layer of HfO₂, less this stack's. The blank's layer has as many cations as this one. What HSE06 adds to the blank is taken from a blank with eight. No cell was tested for whether bonds still join the silica to the hafnia.", "check_against_measurements": "At this dose the method failed its check. With La, Al and Y, mean shifts from the blank were 0.37 V off, where predicting no shift gives 0.29, though the three came out in the measured order. From the stack with no layer, which wasn't the check's zero, they were 0.20 V off. The measured values were interpolated or scaled from other doses, and the other elements and quantities are unchecked at this one. No measured shift was compared for B.", "limits": "There is no silicon channel, gate metal or fixed charge, and the layer was put at the interface by hand. The potentials have no explicit long-range electrostatics. PET-MAD's energies favour large dipoles more than r²SCAN's do, so it probably exaggerates differences between layers. The slab's free faces can set its gap. The melt's height is fixed by an assumed volume for each oxide, which the added thickness mostly repeats.", "note": "This is one small glass. Its step scatters from glass to glass by 0.6 to 1.2 V, depending on the layer, so only the mean of many is a prediction. A state's shares are as the DFT code divides it among the atoms, and another division would give other shares.", "zero_of_the_shifts": "The blank only adds HfO₂ to HfO₂, which should shift nothing, yet its vacuum step lies 0.41 ± 0.05 V from that of the stack with no layer, for an unknown cause. So the zero of these shifts is unsure by about that much, and those from the blank were mostly more negative than the measured ones. This layer's mean shift is negative from the blank and positive from the stack with no layer, so the calculation doesn't show which way it moves a threshold.", "threshold_shift_of_all_cells_V": {"mean": -0.184, "standard_error": 0.105, "cells": 127, "mean_from_the_stack_with_no_layer": 0.22}, "r2SCAN": {"vacuum_step_hafnia_less_silica_eV": -0.975, "slab_gap_eV": 4.403, "highest_filled_state_shares": {"O": 0.94, "Si": 0.0, "Hf": 0.03, "B": 0.03}, "lowest_empty_state_shares": {"O": 0.39, "Si": 0.0, "Hf": 0.6, "B": 0.0}, "threshold_shift_V": -0.483, "largest_force_left_eV_per_angstrom": 0.095, "dopants": {"B": {"effective_coordination_number": 3.06, "oxygen_bond_angstrom": 1.381, "share_of_its_oxygens_on_Si": 0.08, "share_of_its_oxygens_on_Hf": 0.46}}, "Si_O_Si_bridges": 47, "oxygens_on_one_Si": 2, "O_O_bonds": 0}, "structure_from_the_learned_potentials": {"cell_angstrom": [10.5, 10.5, 30.0], "elements": "O O O O O O O O O Si O O Si Si O Si Si Si O O O O O O O Si O O O O O Si O O O O O O O O O O Si Si Si O Si O O O Si O O O Si Si O O Si Si Si O Si O Si Si O O Si O Si Si O Hf O O O O O O O Hf Hf O O O Hf Hf O Hf O O O Hf Hf O Hf O O O Hf O O O O O O Hf O O O O Hf O O Hf O Hf Hf O O O O Hf O Hf O O O O O Hf O Hf Hf O Hf Hf O Hf O Hf O O O B B O B B B B O O B O O B O O O O O B O O O B O O B O B O", "tags": "100100010010101110101101110110001101111000110010000000101110111110110000222121121221112121122211111112121211212221111122122112111222221221222122111111111111111111111111111111", "positions_angstrom": [[2.3, 2.702, 10.421], [7.977, 2.748, 7.08], [0.426, 9.484, 7.662], [4.597, 8.417, 13.21], [2.584, 2.646, 5.952], [4.185, 0.449, 6.414], [9.515, 9.741, 5.476], [1.973, 5.798, 10.262], [2.039, 4.202, 7.979], [7.746, 1.691, 8.276], [0.055, 9.874, 12.451], [6.371, 1.012, 7.819], [2.526, 1.263, 9.68], [0.568, 9.525, 6.036], [5.936, 4.173, 12.818], [5.274, 4.943, 9.773], [2.465, 5.876, 11.833], [9.56, 9.828, 8.45], [6.3, 10.12, 10.484], [1.297, 8.131, 5.539], [8.397, 6.058, 10.473], [4.043, 0.716, 9.866], [8.597, 4.931, 5.839], [8.577, 8.216, 12.039], [7.477, 2.004, 9.855], [2.216, 2.969, 12.049], [0.085, 3.268, 6.451], [6.895, 6.522, 12.908], [5.694, 6.094, 10.817], [8.351, 9.051, 7.695], [9.152, 0.88, 8.28], [5.559, 10.349, 7.072], [3.692, 2.699, 12.675], [2.212, 7.444, 12.214], [2.138, 6.81, 7.714], [1.504, 0.281, 10.471], [9.618, 9.38, 9.982], [6.071, 1.695, 12.075], [10.319, 3.62, 17.006], [9.245, 4.48, 8.422], [2.243, 1.184, 8.105], [7.773, 6.522, 7.79], [8.308, 6.632, 12.02], [3.348, 8.623, 12.207], [9.147, 3.828, 6.914], [1.614, 5.299, 5.656], [5.139, 3.0, 12.032], [8.038, 7.598, 5.453], [1.598, 0.23, 5.703], [6.657, 4.666, 9.049], [1.607, 3.85, 6.46], [4.051, 5.562, 8.972], [10.165, 6.702, 6.819], [6.602, 9.758, 5.932], [7.04, 0.955, 11.029], [1.216, 6.734, 6.379], [1.255, 1.794, 12.639], [3.961, 5.737, 12.519], [4.859, 9.803, 9.828], [2.69, 1.112, 6.536], [5.59, 5.703, 12.378], [2.65, 10.0, 12.679], [9.254, 9.572, 11.546], [4.0, 8.738, 10.706], [1.345, 0.254, 12.1], [8.066, 5.465, 8.97], [4.872, 3.562, 10.522], [8.34, 0.386, 11.784], [8.619, 6.443, 6.417], [5.19, 9.317, 8.304], [2.451, 5.576, 8.727], [8.099, 9.102, 6.083], [5.594, 3.924, 22.73], [4.124, 7.424, 24.117], [2.829, 2.177, 24.492], [5.366, 1.931, 16.996], [5.271, 9.174, 24.543], [7.053, 5.744, 20.86], [7.358, 0.607, 15.412], [8.124, 3.925, 22.54], [6.934, 2.178, 20.898], [6.711, 5.674, 23.02], [1.46, 2.177, 23.017], [4.626, 3.654, 19.328], [5.0, 0.445, 15.169], [2.43, 1.128, 18.445], [1.461, 9.176, 23.015], [0.714, 5.676, 18.931], [0.022, 2.174, 24.544], [5.635, 9.402, 19.417], [7.428, 7.439, 18.694], [2.83, 9.179, 24.49], [2.828, 5.68, 24.491], [4.124, 0.424, 24.12], [8.357, 3.791, 20.443], [7.164, 0.407, 18.874], [2.923, 3.962, 20.403], [7.008, 9.092, 20.875], [3.167, 1.488, 16.18], [2.333, 6.764, 15.904], [6.724, 7.575, 16.741], [2.874, 7.426, 22.532], [3.985, 9.214, 20.638], [5.269, 5.673, 24.542], [9.417, 5.847, 12.896], [8.078, 5.677, 24.496], [5.539, 6.031, 17.321], [5.957, 2.17, 18.831], [0.344, 3.926, 22.73], [1.479, 9.158, 20.703], [0.345, 7.426, 22.73], [0.022, 9.176, 24.543], [9.375, 7.425, 24.122], [9.539, 9.411, 20.381], [9.099, 1.819, 16.22], [5.701, 5.49, 19.309], [9.878, 4.687, 14.909], [3.72, 7.452, 17.107], [4.123, 3.923, 24.12], [8.124, 0.426, 22.538], [2.374, 6.865, 18.617], [8.08, 2.177, 24.497], [8.126, 7.424, 22.538], [2.774, 0.397, 20.235], [1.67, 5.696, 20.881], [6.712, 2.176, 23.022], [4.782, 7.447, 19.204], [9.457, 2.173, 20.167], [4.216, 5.622, 20.742], [2.874, 0.426, 22.534], [5.596, 0.426, 22.73], [9.377, 0.424, 24.121], [0.345, 0.426, 22.726], [1.459, 5.677, 23.016], [3.163, 7.339, 20.459], [5.271, 2.174, 24.547], [6.712, 9.175, 23.02], [8.374, 0.557, 20.458], [5.598, 7.424, 22.729], [9.374, 3.925, 24.124], [8.08, 9.178, 24.495], [8.511, 7.393, 20.353], [2.872, 3.926, 22.536], [0.021, 5.676, 24.545], [9.437, 5.393, 19.918], [0.294, 8.933, 19.785], [5.256, 8.311, 14.378], [7.134, 3.916, 18.858], [10.308, 2.274, 16.644], [6.251, 10.417, 15.091], [9.595, 8.689, 16.145], [4.523, 1.313, 16.143], [5.01, 7.388, 15.336], [1.775, 4.069, 18.847], [2.209, 1.423, 17.155], [6.382, 9.098, 14.672], [0.907, 1.521, 16.684], [8.64, 0.596, 15.846], [2.08, 2.159, 20.947], [0.284, 5.868, 16.792], [9.472, 10.017, 15.936], [0.462, 8.296, 16.452], [8.624, 7.779, 16.123], [0.964, 6.865, 15.821], [2.588, 9.118, 17.231], [0.347, 6.812, 14.544], [4.722, 0.776, 19.668], [10.303, 4.698, 16.198], [1.744, 4.498, 12.393], [0.587, 9.55, 18.495], [10.044, 5.811, 14.107], [10.453, 7.537, 19.616], [1.26, 9.039, 17.44], [5.499, 8.978, 17.38]]}, "structure_after_r2SCAN": {"cell_angstrom": [10.5, 10.5, 30.0], "elements": "O O O O O O O O O Si O O Si Si O Si Si Si O O O O O O O Si O O O O O Si O O O O O O O O O O Si Si Si O Si O O O Si O O O Si Si O O Si Si Si O Si O Si Si O O Si O Si Si O Hf O O O O O O O Hf Hf O O O Hf Hf O Hf O O O Hf Hf O Hf O O O Hf O O O O O O Hf O O O O Hf O O Hf O Hf Hf O O O O Hf O Hf O O O O O Hf O Hf Hf O Hf Hf O Hf O Hf O O O B B O B B B B O O B O O B O O O O O B O O O B O O B O B O", "tags": "100100010010101110101101110110001101111000110010000000101110111110110000222121121221112121122211111112121211212221111122122112111222221221222122111111111111111111111111111111", "positions_angstrom": [[2.301, 2.701, 10.419], [7.977, 2.748, 7.08], [0.426, 9.484, 7.662], [4.606, 8.397, 13.116], [2.584, 2.646, 5.952], [4.185, 0.449, 6.414], [9.515, 9.741, 5.476], [1.956, 5.781, 10.255], [2.039, 4.202, 7.979], [7.746, 1.691, 8.276], [0.05, 9.865, 12.441], [6.371, 1.012, 7.819], [2.522, 1.262, 9.68], [0.568, 9.525, 6.036], [5.915, 4.178, 12.823], [5.273, 4.94, 9.769], [2.439, 5.866, 11.828], [9.56, 9.828, 8.45], [6.285, 10.12, 10.491], [1.297, 8.131, 5.539], [8.371, 6.106, 10.438], [4.041, 0.722, 9.864], [8.597, 4.931, 5.839], [8.545, 8.23, 12.045], [7.47, 2.002, 9.852], [2.201, 2.961, 12.045], [0.085, 3.268, 6.451], [6.867, 6.532, 12.896], [5.679, 6.09, 10.819], [8.351, 9.051, 7.695], [9.152, 0.88, 8.28], [5.559, 10.349, 7.072], [3.68, 2.691, 12.667], [2.189, 7.439, 12.186], [2.138, 6.81, 7.714], [1.49, 0.281, 10.459], [9.609, 9.37, 9.98], [6.07, 1.701, 12.077], [9.955, 3.721, 17.015], [9.245, 4.48, 8.422], [2.243, 1.184, 8.105], [7.773, 6.522, 7.79], [8.261, 6.654, 11.982], [3.327, 8.614, 12.16], [9.147, 3.828, 6.914], [1.614, 5.299, 5.656], [5.129, 2.998, 12.036], [8.038, 7.598, 5.453], [1.598, 0.23, 5.703], [6.657, 4.666, 9.049], [1.607, 3.85, 6.46], [4.051, 5.562, 8.972], [10.165, 6.702, 6.819], [6.602, 9.758, 5.932], [7.031, 0.955, 11.028], [1.216, 6.734, 6.379], [1.24, 1.784, 12.628], [3.934, 5.724, 12.503], [4.848, 9.806, 9.823], [2.69, 1.112, 6.536], [5.561, 5.701, 12.378], [2.646, 9.991, 12.653], [9.244, 9.573, 11.543], [3.966, 8.73, 10.657], [1.338, 0.248, 12.088], [8.066, 5.465, 8.97], [4.875, 3.563, 10.526], [8.335, 0.389, 11.776], [8.619, 6.443, 6.417], [5.19, 9.317, 8.304], [2.451, 5.576, 8.727], [8.099, 9.102, 6.083], [5.443, 3.586, 22.517], [3.973, 7.086, 23.904], [2.677, 1.84, 24.279], [5.101, 1.771, 16.803], [5.12, 8.836, 24.33], [6.92, 5.403, 20.666], [7.259, 0.429, 15.551], [7.972, 3.588, 22.327], [6.774, 1.858, 20.683], [6.559, 5.336, 22.808], [1.309, 1.839, 22.804], [4.485, 3.366, 19.143], [4.922, 0.224, 15.028], [2.225, 1.046, 18.096], [1.31, 8.838, 22.802], [0.584, 5.365, 18.736], [-0.129, 1.836, 24.331], [5.425, 9.151, 19.24], [7.348, 6.983, 18.484], [2.678, 8.841, 24.277], [2.676, 5.342, 24.278], [3.973, 0.086, 23.907], [8.204, 3.482, 20.23], [6.964, 0.114, 18.67], [2.778, 3.626, 20.188], [6.829, 8.778, 20.647], [2.972, 1.294, 15.83], [2.276, 6.712, 15.663], [6.674, 7.29, 16.571], [2.723, 7.088, 22.32], [3.706, 8.952, 20.32], [5.118, 5.336, 24.33], [9.366, 5.797, 12.78], [7.927, 5.339, 24.283], [5.377, 5.773, 17.133], [5.767, 1.882, 18.617], [0.193, 3.589, 22.518], [1.268, 8.764, 20.624], [0.194, 7.088, 22.517], [-0.129, 8.838, 24.33], [9.224, 7.088, 23.91], [9.373, 9.103, 20.145], [8.873, 1.726, 16.536], [5.57, 5.199, 19.122], [9.756, 4.652, 14.801], [3.671, 7.163, 16.947], [3.972, 3.585, 23.908], [7.973, 0.088, 22.325], [2.304, 6.53, 18.4], [7.929, 1.84, 24.284], [7.974, 7.087, 22.325], [2.459, 0.081, 19.819], [1.525, 5.374, 20.656], [6.56, 1.838, 22.81], [4.714, 7.16, 19.091], [9.28, 1.848, 19.914], [4.076, 5.302, 20.546], [2.723, 0.088, 22.321], [5.445, 0.088, 22.517], [9.226, 0.086, 23.908], [0.194, 0.088, 22.513], [1.308, 5.339, 22.804], [3.029, 7.019, 20.265], [5.12, 1.837, 24.334], [6.561, 8.837, 22.807], [8.194, 0.247, 20.245], [5.447, 7.087, 22.516], [9.223, 3.587, 23.911], [7.928, 8.84, 24.282], [8.391, 7.056, 20.148], [2.72, 3.588, 22.323], [-0.13, 5.338, 24.332], [9.331, 5.092, 19.797], [0.166, 8.62, 19.664], [5.263, 8.175, 14.265], [6.982, 3.613, 18.656], [10.072, 2.349, 16.679], [6.195, 10.236, 15.085], [9.55, 8.617, 16.222], [4.327, 1.121, 15.911], [5.004, 7.165, 15.13], [1.666, 3.78, 18.612], [2.025, 1.415, 16.828], [6.386, 8.936, 14.633], [0.767, 1.825, 16.397], [8.496, 0.486, 16.095], [1.895, 1.81, 20.693], [0.271, 5.815, 16.623], [9.39, 9.962, 16.234], [0.44, 8.234, 16.416], [8.605, 7.695, 16.086], [0.912, 6.806, 15.671], [2.636, 8.91, 17.208], [0.245, 6.79, 14.423], [4.464, 0.514, 19.395], [10.145, 4.706, 16.093], [1.722, 4.486, 12.39], [0.725, 9.417, 18.51], [9.966, 5.774, 13.995], [10.32, 7.27, 19.314], [1.308, 8.885, 17.383], [5.444, 8.658, 17.23]]}, "run_times": ["melt and quench of 2 cells with the learned potential PET-MAD, 64 runs (174 atoms): 2,327 to 4,877 s each on 4 vCPUs (AMD EPYC, Intel Xeon).", "r²SCAN relaxation, 128 runs (174 atoms): 106 to 581 s each on 16 vCPUs (AMD EPYC, Intel Xeon).", "HSE06 single point, 4 runs (174 atoms): 406 to 969 s each on 16 vCPUs (AMD EPYC, Intel Xeon)."]}